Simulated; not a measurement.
{"formula": "Cs2TcCl5F", "space_group": "I4mm", "property": "electric field gradients and quadrupole couplings", "method": {"name": "r²SCAN+rVV10", "program": "dft", "known_error": "In our tests on 74 crystals, none a known magnet or with a U, 83 quadrupole couplings lay typically 10% from the measured ones, but small ones can be far off, and in four salts with nearly degenerate d orbitals Fe's Mössbauer splittings were mostly 1.6 to 3 times too large."}, "notes": ["The gradients are for atoms at rest. Vzz is the tensor's principal value of largest size. A coupling is the size of eQVzz/h, for the isotope's tabulated quadrupole moment Q (Stone, IAEA, INDC(NDS)-0833, 2021). A site's number counts its element's sites in the structure's order.", "The gradients are those of the magnetic state, whose order, uneven filling of the orbitals or slight distortion can give a site a gradient or an asymmetry that the structure's symmetry forbids. Where it makes a site's atoms differ, the largest is given. An NQR line leaves out the hyperfine field of that order, which would split it.", "The remaining notes are on the crystal's structure and ground state.", "Without a U, the gap in r²SCAN+rVV10 of a compound with moments on an open d shell can be several times too narrow.", "r²SCAN+rVV10 can choose the wrong magnetic order, or give one to a crystal that really has none."], "values": {"sites": {"Cs": {"Vzz_1e21_V_per_m2": 3.5, "asymmetry": 0.04, "isotope": "133Cs", "quadrupole_coupling_size_MHz": 0.29, "highest_NQR_line_MHz": 0.062}, "Tc": {"Vzz_1e21_V_per_m2": -3.9, "asymmetry": 0.0, "isotope": "99Tc", "quadrupole_coupling_size_MHz": 12.2, "highest_NQR_line_MHz": 2.03}, "Cl1": {"Vzz_1e21_V_per_m2": 13.2, "asymmetry": 0.0, "Vzz_axis": "along c (towards a neighbouring Tc)", "isotope": "35Cl", "quadrupole_coupling_size_MHz": 26.2, "highest_NQR_line_MHz": 13.1}, "Cl2": {"Vzz_1e21_V_per_m2": 14.2, "asymmetry": 0.02, "Vzz_axis": "at right angles to c (towards a neighbouring Tc)", "isotope": "35Cl", "quadrupole_coupling_size_MHz": 28.1, "highest_NQR_line_MHz": 14.0}, "F": {"Vzz_1e21_V_per_m2": 11.2, "asymmetry": 0.0}}}, "structure": {"cell": {"a": 7.064, "c": 10.214}, "sites": [["Cs", "4b", 0, 0.5, 0], ["Tc", "2a", 0, 0, 0.2494], ["Cl", "2a", 0, 0, 0.0178], ["Cl", "8c", 0.2369, 0.2369, 0.2514], ["F", "2a", 0, 0, 0.4391]], "relaxed_in": "r²SCAN+rVV10", "starting_structure": "a calculated one from the Alexandria database"}, "ground_state": {"method": "r²SCAN+rVV10", "program": "dft", "energy_above_hull_meV_per_atom": 22, "magnetic_order": "antiferromagnetic"}, "notes_on_the_results": {"notes": ["By Löwdin's projections, Cl1's p orbital along the axis of Vzz holds 1.66 electrons, and the two across it 1.85 each on average; Cl2's p orbital along the axis of Vzz holds 1.64 electrons, and the two across it 1.86 each on average. These counts move charge from anions to cations, so they compare only between sites with like neighbours, and to about 0.03 electron. In our tests such counts followed large changes of a gradient, but not always those of about 10%."]}, "run_times": {"this_property": ["r²SCAN+rVV10 single point with electric field gradients (18 atoms, 72 k-points, spin-polarised): 47 s on 16 vCPUs (Intel Xeon).", "r²SCAN+rVV10 single point (18 atoms, 72 k-points, spin-polarised): 39 s on 16 vCPUs (Intel Xeon).", "Together these used 23 vCPU-minutes."]}}